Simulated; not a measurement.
{"formula": "Ag4Zn2F9", "space_group": "C2/c", "property": "magnetic ground state among collinear orders", "method": {"name": "r²SCAN", "program": "dft", "known_error": "On oxides and halides that come out as metals without a U in our tests, it told rightly whether a magnet has a net moment or is an antiferromagnet in 25 of 44, and gave moments to 32 of 38 that have no magnetic order. Its competing phases and elements may have used any of our builds. Put on one zero, their energies agreed within 0.13 meV per atom in nine of ten, but about one magnetic run in fifty ended in another state."}, "notes": ["The moments are spins alone, and a site's is that within a sphere whose radius is about 0.4 of its atom's shortest bond.", "A label such as Ag1 counts that element's sites, in the structure's order.", "Without a U, r²SCAN can turn an insulating oxide or halide with moments into a metal.", "r²SCAN can give a metal moments that are too large, or that the real one lacks, and can choose the wrong order."], "caution": "Some of these results are doubtful; see the notes after them.", "values": {"magnetic_order": "ferromagnetic", "kind_of_order_is_decided_in_this_method": false, "net_moment_μB_per_formula_unit": 1.0, "magnetisation_T": 0.055, "site_moments_μB": {"Ag1": 0.18, "Ag2": 0.16, "F2": 0.05, "F3": 0.04, "F5": 0.03}, "spin_polarisation_at_fermi_level_percent": -100, "whole_band_gap_of_the_insulating_spin_eV": 1.99, "list_of_orders": [{"order": "parallel spins", "energy_meV_per_magnetic_atom": 0}, {"order": "spins opposed in none of the Ag2–Ag2 pairs at 2.99 Å, none of the Ag1–Ag2 pairs at 3.11 Å and all of the Ag1–Ag1 pairs at 3.70 Å", "energy_meV_per_magnetic_atom": 2.4}, {"order": "spins opposed in half of the Ag2–Ag2 pairs at 2.99 Å, half of the Ag1–Ag2 pairs at 3.11 Å and half of the Ag1–Ag1 pairs at 3.70 Å (0.2 μB on only 3/4 of the Ag)", "energy_meV_per_magnetic_atom": 3.8}, {"order": "spins opposed in all of the Ag2–Ag2 pairs at 2.99 Å, all of the Ag1–Ag2 pairs at 3.11 Å and none of the Ag1–Ag1 pairs at 3.70 Å (0.2 μB on only half of the Ag)", "energy_meV_per_magnetic_atom": 5.9}]}, "structure": {"cell": {"a": 10.022, "b": 5.727, "c": 14.842, "beta": 94.99}, "sites": [["Ag", "8f", 0.1646, 0.0158, 0.1905], ["Ag", "8f", 0.174, 0.0273, 0.4822], ["Zn", "8f", 0.0045, 0.4898, 0.8499], ["F", "4e", 0, 0.7638, 0.25], ["F", "8f", -0.0016, 0.1935, 0.4055], ["F", "8f", 0.1325, 0.3718, 0.2556], ["F", "8f", 0.1428, 0.3259, 0.5989], ["F", "8f", 0.1618, 0.3605, 0.9221]], "relaxed_in": "r²SCAN", "starting_structure": "a calculated one from the Alexandria database"}, "ground_state": {"method": "r²SCAN", "program": "dft", "energy_above_hull_meV_per_atom": 50}, "notes_on_the_results": {"notes": ["By their coarse meshes of k-points, the list's energies can be several meV off.", "The polarisation is averaged over about 0.1 eV, and is negative since it favours the minority spin.", "The magnetic order is undecided, since the lowest states are too close to rank with confidence. One of them has opposed spins and no net moment, and the values are for another.", "This is the lowest state found from 53 collinear starts. The list's distances and energies, per Ag, are from rougher runs with fewer k-points, on the structure relaxed from parallel spins. With the full k-points, and relaxed only where that promised a gain, the best other state lies 2.4 meV per Ag higher. The list leaves out further states, from +4.1 up.", "The ground state's Fermi level lies about 0.1 eV below a gap of about 1.6 eV, with 2 holes between them for every 30 atoms. It is a half-metal, with its gap in the majority spin."]}}